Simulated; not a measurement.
{"formula": "BaCaAu4In2", "space_group": "R-3m", "property": "relaxed structure and formation energy", "method": {"name": "r²SCAN", "program": "dft", "known_error": "On alloys and other crystals with few anions or none in our tests, it missed measured formation enthalpies by 0.05 eV per atom and volumes by 1.5% on average. Its competing phases and elements may have used any of our builds. Put on one zero, their energies agreed within 0.13 meV per atom in nine of ten, but about one magnetic run in fifty ended in another state."}, "notes": ["A learned potential took the relaxation's first steps, and DFT finished it. No distortion of lower symmetry was looked for, except any that an order of spins or orbitals brings, so the crystal may be unstable against one.", "The values with spin–orbit coupling rest on a further run, with no atom moved. All the others leave it out.", "The hull is built from a list of measured and predicted phases of these elements, in the same method. Most of those were relaxed by a learned potential and then loosely by DFT, which in a few left the potential's cell as it was.", "In our tests the cohesive energies of 22 transition metals missed by 0.4 eV per atom on average, and a compound carries its elements' errors in proportion.", "The states at the Fermi level are averaged over about 0.1 eV.", "A label such as Au1 counts that element's sites, in the structure's order.", "The formation energy is relative to bcc Ba, fcc Ca, fcc Au and tetragonal In.", "Our list of phases has no other structure of this formula, so none was compared."], "values": {"formation_energy_eV_per_atom": -0.625, "energy_above_hull_meV_per_atom": 75, "cohesive_energy_eV_per_atom": 3.45, "band_gap_eV": 0.0, "states_at_fermi_level_per_eV_per_atom": 0.49, "unenhanced_sommerfeld_coefficient_mJ_per_K2_per_mol_of_atoms": 1.15, "density_g_per_cm3": 9.92, "volume_Å3_per_atom": 25.01, "magnetic_order": "none", "formation_energy_with_spin_orbit_eV_per_atom": -0.623, "band_gap_with_spin_orbit_eV": 0.0, "states_at_fermi_level_with_spin_orbit_per_eV_per_atom": 0.48, "dimensions_of_bonding": 3, "is_polar": false, "nearest_neighbours_Å": {"Au–In": 2.83, "Ca–Au": 3.0, "Ba–Au": 3.44}, "neighbours": {"Ba": "8 Au (6 at 3.44 and 2 at 3.51 Å) and 6 In at 3.97 Å", "Ca": "8 Au (2 at 3.00 and 6 at 3.17 Å) and 6 In at 3.53 Å", "Au1": "3 In at 2.83 Å, 3 Au at 3.12 Å, 3 Ca at 3.17 Å and 1 Ba at 3.51 Å", "Au2": "3 In at 2.87 Å, 1 Ca at 3.00 Å, 3 Au at 3.12 Å and 3 Ba at 3.44 Å", "In": "6 Au (3 at 2.83 and 3 at 2.87 Å), 3 Ca at 3.53 Å and 3 Ba at 3.97 Å [1 more Au at 3.76 Å]"}, "lowest_mixture_of_other_formulas": [{"formula": "BaAu2In2", "space_group": "Pnma", "share_of_atoms": 0.365, "formation_energy_eV_per_atom": -0.658, "structure_is_from": "the Materials Project"}, {"formula": "Ca4Au10In3", "space_group": "Cmce", "share_of_atoms": 0.354, "formation_energy_eV_per_atom": -0.668, "structure_is_from": "the Materials Project"}, {"formula": "BaAu2", "space_group": "P6/mmm", "share_of_atoms": 0.156, "formation_energy_eV_per_atom": -0.816, "structure_is_from": "the Materials Project"}, {"formula": "CaAuIn", "space_group": "Pnma", "share_of_atoms": 0.125, "formation_energy_eV_per_atom": -0.765, "structure_is_from": "the Materials Project"}], "energy_above_that_mixture_meV_per_atom": 75}, "structure": {"cell": {"a": 4.777, "c": 30.369}, "sites": [["Ba", "3a", 0, 0, 0], ["Ca", "3b", 0, 0, 0.5], ["Au", "6c", 0, 0, 0.1155], ["Au", "6c", 0, 0, 0.4011], ["In", "6c", 0, 0, 0.2394]], "relaxed_in": "r²SCAN", "before_relaxation": {"source": "a calculated one from the Alexandria database", "space_group": "R-3m", "cell": {"a": 4.867, "c": 29.712}, "sites": [["Ba", "3a", 0, 0, 0], ["Ca", "3b", 0, 0, 0.5], ["Au", "6c", 0, 0, 0.1208], ["Au", "6c", 0, 0, 0.3994], ["In", "6c", 0, 0, 0.2376]]}}, "notes_on_the_results": {"notes": ["No lower state came from starting with parallel spins."]}, "run_times": {"relaxation_and_ground_state": ["The learned potential PET-MAD, first guess at the structure, which DFT may not use (8 atoms): 16 s on 4 vCPUs (AMD EPYC).", "r²SCAN single point, 5 runs (8 atoms): from 8 s (200 k-points, light settings) to 24 s (512 k-points) on 4 vCPUs (AMD EPYC), summing to 69 s.", "r²SCAN relaxation, 2 runs (8 atoms): 7 s (242 k-points, 5 steps) and 12 s (512 k-points, 6 steps) on 16 vCPUs (AMD EPYC).", "r²SCAN single point with band energies (8 atoms, 256 k-points, bands at 150 k-points): 16 s on 16 vCPUs (AMD EPYC).", "r²SCAN single point with density of states (8 atoms, 100 k-points, 800-point k-mesh for the density of states): 21 s on 4 vCPUs (AMD EPYC).", "r²SCAN+SOC single point with density of states (8 atoms, 100 k-points, 800-point k-mesh for the density of states): 22 s on 16 vCPUs (AMD EPYC).", "Together these used 22 vCPU-minutes."]}}